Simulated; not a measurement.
{"formula": "In12Ga4Ir2O15", "space_group": "Pnn2", "property": "Mössbauer parameters", "of": {"nucleus": "193Ir"}, "method": {"name": "r²SCAN", "program": "dft", "known_error": "These runs use's own PAW data, which differ from the ground state's."}, "notes": ["Spin–orbit coupling is left out, which can move the gradients at and beside In and Ir. In our tests it moved some heavy elements' by next to nothing, and Bi's in Bi₂Se₃ by over half.", "Where the asymmetry is near 1, the signs and Vzz's axis say little.", "The remaining notes are on the crystal's structure and ground state.", "The gap of an oxide of Zn, Cd, In or tetravalent Sn in r²SCAN is often half the real one."], "structure": {"cell": {"a": 6.834, "b": 19.623, "c": 7.488}, "sites": [["In", "2a", 0, 0, 0], ["In", "2b", 0, 0.5, 0.4584], ["In", "4c", 0.0248, 0.1341, 0.2451], ["In", "4c", 0.0246, 0.3783, 0.7654], ["In", "4c", 0.0363, 0.1264, 0.7491], ["In", "4c", 0.0424, 0.3684, 0.2227], ["In", "4c", 0.2329, 0.7569, 0.9957], ["Ga", "4c", 0.224, 0.751, 0.4931], ["Ga", "4c", 0.2434, 0.5142, 1.0191], ["Ir", "4c", 0.2315, 0.8922, 0.9971], ["O", "2a", 0, 0, 0.5779], ["O", "4c", 0.0042, 0.8108, 0.5001], ["O", "4c", 0.0421, 0.3011, 0.9892], ["O", "4c", 0.1126, 0.4349, 0.9991], ["O", "4c", 0.2037, 0.5647, 0.2314], ["O", "4c", 0.2222, 0.7046, 0.2784], ["O", "4c", 0.2295, 0.7049, 0.7072], ["O", "4c", 0.2451, 0.5716, 0.8237]], "relaxed_in": "r²SCAN", "starting_structure": "a calculated one from the Materials Project"}, "values": {"sites": {"Ir": {"isomer_shift_mm_per_s": -0.7, "quadrupole_splitting_mm_per_s": -1.25, "Vzz_1e21_V_per_m2": -7.09, "asymmetry": 0.97, "Vzz_axis": "at 39° to its shortest bond (to In)"}}}, "ground_state": {"method": "r²SCAN", "program": "dft", "energy_above_hull_meV_per_atom": 0, "magnetic_order": "none"}, "notes_on_the_results": {"notes": ["The parameters are for atoms at rest. Velocities are for the γ ray of 73 keV. The splitting has the sign of eQVzz, for the ground level's tabulated quadrupole moment Q of +751 mb (Stone, IAEA, INDC(NDS)-0833, 2021).", "By Löwdin's projections in the DFT code, Ir's d orbitals hold 8.20 electrons, and dxy + dx²−y² − (dxz + dyz)/2 − dz² is −0.05, with z along the axis of Vzz. These counts move charge from anions to cations, so they compare only between sites with like neighbours, and to about 0.03 electron. A positive imbalance makes Vzz more positive, but uneven p orbitals, which aren't counted, often outweigh it.", "The isomer shift is against Ir metal, from the density at the nucleus by a straight line that is fitted to the measured shifts of 7 sites. So few sites make the known error itself unsure, and five of them are complex ions, which we calculated in salts of our own choice."]}, "run_times": {"this_property": ["r²SCAN single point with electric field gradients (66 atoms, 36 k-points): 3.8 min on 4 vCPUs (Intel Xeon).", "r²SCAN single point (66 atoms, 36 k-points): 2.6 min on 16 vCPUs (AMD EPYC).", "Together these used 57 vCPU-minutes."]}}